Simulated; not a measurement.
{"formula": "AgCuTiTe3", "space_group": "C2/m", "property": "surface energy and band edges", "of": {"face": "(0 1 0)", "termination": "AgCuTiTe3, with AgCuTiTe3 at 2.03 Å beneath it as cut"}, "method": {"name": "r²SCAN+rVV10 on a slab, with HSE06 for the band edges that are marked so", "program": "dft", "known_error": "In our tests on ten faces, ionisation energies were on average 0.4 eV off in HSE06 and 0.8 in r²SCAN, and up to 1.1 and 1.7 too low (MgO), and seven faces' affinities 0.3 and 0.4 eV off on average, and up to 0.9 and 1.2; the surface energy is untested."}, "notes": ["The band edges given are the crystal's own.", "The surface stress is rough: in our test on one face of a metal, it went from 0.8 to 1.9 N/m with the mesh and the thickness.", "The slab is bare and stoichiometric. A learned potential (PET-OMat) chose its cut and starting positions, from which r²SCAN+rVV10 relaxed it, with its middle held. A reconstruction may have been missed.", "The values leave out spin–orbit coupling.", "The remaining notes are on the crystal's structure and ground state.", "r²SCAN+rVV10 puts Cu's and Ag's filled d levels too high, so such a compound's gap is typically 0.6 to 1.1 eV too narrow, and can close."], "caution": "Some of these results are doubtful; see the notes after them.", "values": {"surface_energy_J_per_m2": 0.51, "ionisation_energy_eV": 5.1, "electron_affinity_eV": 4.96, "ionisation_energy_hse06_eV": 5.29, "electron_affinity_hse06_eV": 4.76, "work_function_eV": 5.06, "gap_at_face_eV": 0.0, "tensile_surface_stress_averaged_over_directions_N_per_m": 0.2, "outer_atoms_move_out_from_slab_middle_A": {"Ag": -0.28, "Te": {"least": 0.03, "greatest": 0.89}, "Cu": -0.39, "Ti": -0.6}}, "structure": {"cell": {"a": 20.489, "b": 4.057, "c": 7.108, "beta": 94.46}, "sites": [["Ag", "4i", 0.0394, 0, 0.172], ["Cu", "4i", 0.283, 0, 0.5709], ["Ti", "4i", 0.3513, 0, 0.9276], ["Te", "4i", 0.0981, 0, 0.8376], ["Te", "4i", 0.2461, 0, 0.2107], ["Te", "4i", 0.4094, 0, 0.606]], "relaxed_in": "r²SCAN+rVV10", "starting_structure": "a calculated one, made by putting other elements into a structure from the Materials Project or the Crystallography Open Database and relaxing it with the learned potential PET-OMat", "slab": {"atoms": 108, "thickness_A": 18.3, "surface_cell": {"a": 7.11, "b": 20.49, "gamma": 94.5}}}, "ground_state": {"method": "r²SCAN+rVV10", "program": "dft", "energy_above_hull_meV_per_atom": 37, "magnetic_order": "none"}, "notes_on_the_results": {"notes": ["Relaxing moves Te atoms by up to 1.5 Å, so the values are of a face that has rearranged, and may no longer end as it was cut.", "The face has states of its own at the Fermi level. Moments or a larger reconstruction could open a gap and lower the energy.", "HSE06 was run on a mesh that is coarse for a slab with no gap, so its band edges are less sure.", "The cut breaks 5.5 Ti–Te (2.78 to 2.96 Å), 2.8 Ag–Te (2.73 Å) and 2.8 Cu–Te (2.65 Å) bonds per nm², besides 2.8 Ag–Ti (3.14 Å) and 1.4 Cu–Cu (2.60 Å) contacts, for the two new faces together."]}, "run_times": {"this_property": ["The learned potential PET-OMat, first guess at the structure, which DFT may not use (12 atoms): 8 s on 4 vCPUs (AMD EPYC).", "The learned potential PET-OMat, screening and relaxations of candidate slabs, 3 runs (at most 128 atoms): from 44 s (1 face) to 3.3 min (15 faces) on 16 vCPUs (Intel Xeon), summing to 5.1 min.", "r²SCAN+rVV10 relaxation in a fixed cell, 7 runs (cell with vacuum): from 34 s (36 atoms, 12 k-points, 5 steps) to 4.3 min (108 atoms, 8 k-points, 5 steps) on 16 vCPUs, summing to 15 min.", "r²SCAN+rVV10 single point, 12 runs: from 14 s (12 atoms, 136 k-points) to 3.9 min (108 atoms, 24 k-points, cell with vacuum) on 16 vCPUs, summing to 10 min.", "r²SCAN+rVV10 single point (24 atoms, 8 k-points, cell with vacuum): 76 s on 4 vCPUs (Intel Xeon).", "r²SCAN+rVV10 single point with band energies, 3 runs (cell with vacuum): from 73 s (36 atoms, 21 k-points, bands at 24 k-points) to 11 min (108 atoms, 24 k-points, bands at 11 k-points) on 16 vCPUs, summing to 14 min.", "r²SCAN+rVV10 single point with band energies, 2 runs (12 atoms, bands at 1 k-point): 8 s (64 k-points) and 10 s (80 k-points) on 4 vCPUs (AMD EPYC).", "HSE06 single point with band energies (12 atoms, 64 k-points, bands at 6 k-points): 42 s on 16 vCPUs (AMD EPYC).", "HSE06 single point (12 atoms, 64 k-points): 2.3 min on 16 vCPUs (AMD EPYC).", "HSE06 single point with band energies, 2 runs (12 atoms, 64 k-points): 42 s (bands at 14 k-points) and 47 s (bands at 15 k-points) on 16 vCPUs (AMD EPYC).", "HSE06 single point, 3 runs (cell with vacuum): from 63 s (24 atoms, 8 k-points) to 7.1 min (72 atoms, 3 k-points) on 16 vCPUs, summing to 9.5 min.", "Together these used 16 vCPU-hours.", "These runs were for 3 cuts of its faces together."]}}